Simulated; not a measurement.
{"formula": "MgPtSi", "space_group": "Pnma", "property": "Seebeck coefficient against doping and temperature", "of": {"carriers": "holes"}, "method": {"name": "Boltzmann equation at a constant relaxation time, on HSE06's bands with spin–orbit coupling, as our own script fitted them to its levels and r²SCAN's", "program": "The DFT code and BoltzTraP2 26.3.1", "known_error": "In our tests on five undoped semimetals at 300 K, it had the wrong sign in two, and missed the measured coefficients by 8 to 79 μV/K, while it gave another, Fe₂VAl, a false gap of about 1 eV. In later tests with the DFT code on ScAs and WSi₂, whose bands overlap by over 1 eV, it had the right signs, and missed their small coefficients by up to 7 μV/K. Our only test on a doped crystal whose bands overlap by over 0.1 eV in r²SCAN was Cu₃SbSe₄, which is really a semiconductor, and there it missed measured coefficients by up to 370 μV/K."}, "notes": ["Each mass is that of one parabolic band with as many holes and the same conductivity or Seebeck coefficient. Those are of the holes alone, and count the undoped crystal's own among them.", "The values without an axis are for grains of all orientations side by side.", "While one sign of carrier conducts, the coefficient depends on how the relaxation time changes with energy, and not on its length. The second set of values has scattering in proportion to the density of states, which in doped crystals missed measurements by more, nearly always falling short, and sometimes had the wrong sign. Among undoped semimetals it had the measured sign in CoSi, NbP, NbAs, TaAs and ScAs, but on r²SCAN's bands not in Fe₂VAl.", "Doping only moves the Fermi level in the static crystal's bands, which is crude at 10²¹ per cm³. Phonon drag and polarons are left out, and whether the crystal can be so doped or so heated isn't calculated."], "caution": "Some of these results are doubtful; see the notes after them.", "structure": {"cell": {"a": 6.526, "b": 4.087, "c": 7.199}, "sites": [["Mg", "4c", 0.0067, 0.25, 0.1824], ["Pt", "4c", 0.1755, 0.25, 0.5665], ["Si", "4c", 0.2988, 0.25, 0.8819]], "relaxed_in": "r²SCAN", "starting_structure": "a calculated one from the Materials Cloud three-dimensional crystals database, as copied in the data set Massive Atomic Diversity"}, "values": {"seebeck_coefficient_microvolt_per_K": null}, "ground_state": {"method": "r²SCAN", "program": "dft", "energy_above_hull_meV_per_atom": 2, "magnetic_order": "none"}, "notes_on_the_results": {"notes": ["The interpolation misses further points by about 14 meV and puts a band edge 44 meV beyond every calculated level, which is more than our check allows. So the figures are only a guide, and aren't counted as this crystal's values.", "The bands are r²SCAN's, corrected by a fit to HSE06's own levels at 52 k-points. Near the edges the fit misses a point that is left out of it by about 10 meV, on average.", "The bands have an overlap of 2.37 eV, against an overlap of 2.09 eV in r²SCAN with spin–orbit coupling. A narrow gap or an overlap can change much with the method, and these results with it. HSE06 was made self-consistent on a thin k-mesh, which can widen a narrow gap by about 0.05 eV.", "Within 0.3 eV of their top, the valence bands have maxima at a point near k = (0.42, 0, 0) (2 valleys). Here k is in the reciprocal axes of the conventional cell. Valleys with a barrier of under 15 meV between them count as one.", "BoltzTraP2 interpolated the bands from 796 k-points that symmetry leaves distinct, and misses further points in and around the overlap by about 14 meV.", "If the real crystal has a gap, even HSE06 may leave it too narrow or closed, since the structure was relaxed without one, which can move the bonds that set it.", "The undoped crystal's own electrons and holes change the coefficient by 10 μV/K or more up to 10²¹ per cm³ at 300 K, up to 10²¹ at 600 K and up to 10²¹ at 900 K, and the second set's often at heavier doping and lower temperature too. Those values, of which some even have their sign reversed, hang on the overlap, and on giving electrons and holes the same relaxation time.", "The undoped values hang on the overlap, and the coefficient above all on the assumption that electrons and holes have the same relaxation time. At 300, 600 and 900 K the two sets disagree even in its sign, so the bands alone don't settle it.", "No doping that was calculated gives the coefficient the carriers' own sign, so they have no power factor."]}, "run_times": {"this_property": ["r²SCAN+SOC single point with band energies, 14 runs (12 atoms, 280 k-points): from 18 s (bands at 10 k-points) to 36 s (bands at 93 k-points) on 16 vCPUs (AMD EPYC), summing to 7.0 min.", "Gaussian-process model of a hybrid's correction to the bands, 4 runs: 1 to 2 s each on 4 vCPUs (Intel Xeon), summing to 5 s.", "HSE06+SOC single point with band energies, 3 runs (12 atoms, 24 k-points, light settings): from 7.0 min (bands at 12 k-points) to 9.7 min (bands at 18 k-points) on 16 vCPUs (AMD EPYC), summing to 24 min.", "BoltzTraP2, band interpolation and Boltzmann transport (12 atoms, 12 bands, 796 irreducible k-points): 22 s on 4 vCPUs (Intel Xeon).", "BoltzTraP2, band interpolation and search for valleys (12 atoms, 12 bands, 796 irreducible k-points): 17 s on 4 vCPUs (Intel Xeon).", "Together these used 8.4 vCPU-hours."]}}